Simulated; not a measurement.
{"formula": "AgCl", "space_group": "Fm-3m", "property": "the electronic and static permittivities, Born charges and optical vibrations at Γ", "method": {"name": "the dielectric response, starting from the crystal as relaxed in r²SCAN", "program": "our DFT code", "run_in": "r²SCAN", "as_run": ["Our DFT code calculated the response to a field and the vibrations at Γ by perturbation theory in r²SCAN, for the relaxed crystal."], "by_quantity": ["birefringence: r²SCAN, of the electrons alone, at long wavelengths; in size", "refractive index: r²SCAN, of the electrons alone, at long wavelengths"], "in_general": "Perturbation theory gives the electronic permittivity and, except in most magnets, the Born charges. Where it can't take the ground state's functional, another stands in. Harmonic vibrations give the ions' part. Against measurements, r²SCAN's electronic permittivity was typically 5% off (HSE06's 2%), at worst 31% high or 66% low, and the top frequency 3%. Across 120 crystals, r²SCAN's static permittivity was typically 4% off below 20, and 21% above. Our DFT code gives the electrons' response and force constants. A repeat uses VASP. Our own scripts take slopes where runs give only forces or Berry phases, impose symmetry and sum rules, find the modes, and apply Gonze and Lee's formulas."}, "notes": ["Our DFT code calculated the response to a field and the vibrations at Γ by perturbation theory in r²SCAN, for the relaxed crystal."], "values": {"electronic_permittivity": 4.52, "static_permittivity": 11.0, "refractive_index": 2.127, "birefringence": 0, "lowest_optical_vibration_at_Γ_in_cm⁻¹": 115, "highest_vibration_at_Γ_without_the_longitudinal_shift_in_cm⁻¹": 115, "highest_vibration_at_Γ_with_the_longitudinal_shift_in_cm⁻¹": 179}, "structure": {"cell": {"a": 5.545}, "sites": [["Ag", "4a", 0, 0, 0], ["Cl", "4b", 0.5, 0.5, 0.5]], "relaxed_in": "r²SCAN", "starting_structure": "a measured one from the Crystallography Open Database"}, "notes_on_the_results": {"notes": ["Electronic permittivity ε∞, with the ions held: 4.52. Well below the gap and above the vibrations, the mean gives a refractive index of 2.127.", "Born charges in e, as means over directions: Ag +1.41, Cl −1.41.", "Static permittivity, with the ions free and the cell held: 11.0. The ions' part comes from the vibration at 115 cm⁻¹, whose kinetic energy is 75% Cl and 25% Ag.", "Optical vibrations at Γ, without the longitudinal shift, in cm⁻¹: 115* (×3). Those marked * are infrared-active. With the field that a long polar wave brings, the highest frequency in any direction is 179 cm⁻¹."]}, "run_times": {"this_calculation": ["Our DFT code, r²SCAN DFPT Γ-point phonons, permittivity and Born charges with their ground state (2 atoms, 6×6×6 k-mesh, 6×6×6 k-mesh for the field's response in a reduced basis): 15 s on 4 vCPUs (Intel Xeon)."]}}